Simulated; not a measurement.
{"step": "cyclo[CH2CH2CH2CH2CH2CH2CH2CH2]* → cyclo[CH2CH2CH2CH2CH2CH2CH2CH]* + H*", "face": "Ir(111)", "about": "Part of a network of reactions for the thermal atomic layer deposition of Ir on itself. The slab was cut from the crystal at rev-vdW-DF2's lattice (a = 3.859 Å), and is 11.1 Å thick, with its lowest 67% of atoms held. In rev-vdW-DF2's tests of this slab with Cl, CO and an adatom, a finer k-mesh than the energies' moved an energy of adsorption by up to 0.02 eV (1.0%), a wider cell (where the site was the same) by 0.05 eV (2.3%), and more held layers by 0.06 eV (2.9%), where the percentages are of those energies' mean size.", "method": "Plane-wave PAW DFT in our DFT code. rev-vdW-DF2 made the structures and vibrations, from starts that learned potentials proposed, and r²SCAN+rVV10, optB88-vdW and RPBE are single points on those structures. optB88-vdW is close kin to rev-vdW-DF2, so their agreement shows little, and RPBE has no dispersion, so it binds large fragments too weakly. A star marks what is adsorbed. Each fragment is alone in its cell on a clean face, where a film that grows is crowded and rough. Energies are electronic, with no zero-point energy unless they say so. The slab is Ir96, with its lowest 64 atoms held, in a cell of 1.03 nm² by 30 Å, with a dipole correction. Its k-mesh is 2×2 shifted for structures and 3×3 shifted for energies, which are extrapolated from a Gaussian smearing of 0.2 eV. Each energy had a search for lower electronic states. rev-vdW-DF2's also tested for a magnet, and the other methods have spin only where it found one. Wavenumbers are with the slab held still, so by the reduced mass the stretch of a bond to one of its atoms is too low, by up to about half where that atom is much the lighter. Reactants and products are each at their lowest found, and apart, from runs that aren't among those timed here. Free molecules and solids were relaxed in rev-vdW-DF2 too, in cells and meshes of their own, and each method has one cutoff for them and the slab. Atoms count as bonded within 1.22 times the sum of their covalent radii plus 0.1 Å, and hollows of different stacking aren't told apart.", "search": "The learned potential PET-MAD began 18 scans and 40 guesses with the bonds half made, and refined the lowest, which it also tried at 24 other places. DFT tried 3 of the lowest paths, and a lower one may exist. Moves between sites and conformers are taken to be faster than the step. One calculator jumped between all these structures, which is the likely cause of any warning on its trajectory's energy.", "known_errors": ["Against 15 barriers of small molecules on Ru, Rh, Ir and NiAl, derived from measurements (three are those of functionals that match molecular beams, one of them RPBE), the mean absolute error was 0.41 eV (46% of the mean size) in rev-vdW-DF2, 0.50 (55%) in r²SCAN+rVV10, 0.35 (39%) in optB88-vdW and 0.16 (18%) in RPBE. On average rev-vdW-DF2 put the 7 from the gas 0.56 eV (77%) too low, the 5 splittings on the surface 0.29 eV (31%) too low and the 3 recombinations 0.28 eV (22%) too high. In rev-vdW-DF2, 29 differences between them of over 0.2 eV (0.87 on average) were 58% off, and 86% had the right sign. So rev-vdW-DF2 missed our pass mark (0.2 eV and 25%, with differences under 50% off and 85% right in sign). RPBE met it. Trends between faces are barely tested. No measured case had a halogen, a precursor or a large ligand, or was on Mo or a silicide.", "A random 162 steps were searched again on PET-MAD alone, about three times as hard and from another seed. In rev-vdW-DF2 its top was over 0.1 eV lower (about 14% of a typical barrier) in 24, and that much higher in 11. Only 10 of the lower ones were converged saddles that lead to the products, and those were at most 0.5 eV lower.", "As a test of the program alone, VASP made r²SCAN+rVV10 single points on the same structures for 1099 steps of smaller fragments without spin. Its barriers differed from our DFT code's by a mean 0.004 eV (0.6% of their mean size), and by at most 0.03."], "outcome": "The top is a saddle that was converged on DFT's forces, with a negative curvature along its mode. DFT relaxations from its two sides gave the structures before and after it. Those could stop at 0.05 eV/Å, so either may be a shelf and no true minimum.", "top_above_the_reactants_eV": {"rev-vdW-DF2": 0.62, "r²SCAN+rVV10": 0.58, "optB88-vdW": 0.72, "RPBE": 0.89, "range": "0.31 eV, 44% of their mean size (0.14 eV without RPBE)"}, "top_above_the_free_molecule_eV": {"rev-vdW-DF2": -0.2, "r²SCAN+rVV10": -0.49, "optB88-vdW": -0.21, "RPBE": 1.42, "range": "1.91 eV, 329% of their mean size (0.29 eV without RPBE)", "signs": "differ, but only by RPBE's"}, "reaction_energy_eV": {"rev-vdW-DF2": -0.05, "r²SCAN+rVV10": -0.14, "optB88-vdW": 0.03, "RPBE": 0.13, "range": "0.27 eV, of values near zero (0.17 eV without RPBE)", "signs": "differ, but only by RPBE's"}, "rates": {"about": "By transition-state theory, at kT/h over the highest in free energy of the top and the two sides, with no tunnelling, diffusion or count of equivalent paths. Where two fragments meet, a constant is per site, and is to be multiplied by both coverages. The adsorbate's atoms vibrate harmonically on a rigid slab, with imaginary modes and those under 50 cm⁻¹ raised to that, which understates the entropy of what is loosely bound.", "°C": [200, 300, 400], "forward": {"rev-vdW-DF2_zero_point_change_to_the_top_eV": -0.14, "rev-vdW-DF2_prefactor_over_the_top_at_300_°C_per_s": "2.4e+12", "log10_rate_constant_per_s": {"rev-vdW-DF2": [7.2, 8.2, 8.9], "r²SCAN+rVV10": [7.6, 8.5, 9.1], "optB88-vdW": [6.1, 7.3, 8.1], "RPBE": [4.4, 5.8, 6.8], "range": [3.2, 2.7, 2.3], "range_without_RPBE": [1.5, 1.2, 1.0]}}, "backward": {"rev-vdW-DF2_zero_point_change_to_the_top_eV": -0.03, "rev-vdW-DF2_prefactor_over_the_top_at_300_°C_per_s": "1.1e+13", "log10_rate_constant_per_s": {"rev-vdW-DF2": [6.2, 7.4, 8.3], "r²SCAN+rVV10": [5.6, 6.9, 7.9], "optB88-vdW": [6.0, 7.3, 8.1], "RPBE": [5.2, 6.6, 7.6], "range": [1.0, 0.8, 0.7], "range_without_RPBE": [0.6, 0.5, 0.4]}}, "from_the_gas": {"about": "Of an ideal gas that is trapped at every collision, and then either leaves or takes this step, on 15 sites a nm².", "collisions_per_site_and_s_at_10_Pa": [7600.0, 6900.0, 6400.0], "log10_chance_per_collision": {"rev-vdW-DF2": [-0.8, -1.3, -1.6], "r²SCAN+rVV10": [0.0, 0.0, -0.1], "optB88-vdW": [-0.7, -1.2, -1.5], "RPBE": [-18.0, -15.5, -13.8], "range": [18.0, 15.5, 13.7], "range_without_RPBE": [0.8, 1.3, 1.5]}}}, "in_rev-vdW-DF2": {"apart": {"cyclo[CH2CH2CH2CH2CH2CH2CH2CH2]*": "no bond to the slab", "cyclo[CH2CH2CH2CH2CH2CH2CH2CH]*": "C to 1 Ir", "H*": "H to 1 Ir"}, "along_the_path": {"before": {"eV_against_the_top_on_the_structures_mesh": -0.59, "parting_C10–H12_Å": 1.14, "bonded": "no bond to the slab"}, "top": {"eV_against_the_top_on_the_structures_mesh": 0.0, "parting_C10–H12_Å": 1.6, "bonded": "C to 1 Ir; H to 1 Ir"}, "after": {"eV_against_the_top_on_the_structures_mesh": -0.36, "parting_C10–H12_Å": 2.43, "bonded": "C to 1 Ir; H to 2 Ir"}}, "at_the_top": {"bonds_to_the_slab_Å": {"C10–Ir(s)": [2.32], "H12–Ir(s)": [1.61]}, "own_bonds_Å": {"C1–C4": 1.53, "C4–C7": 1.52, "C7–C10": 1.53, "C10–C13": 1.53, "C13–C16": 1.52, "C16–C19": 1.53, "C1–C22": 1.54, "C19–C22": 1.54}, "bader_charge_e": 0.12, "bader_charges_e": {"C1": 0.04, "C4": 0.03, "C7": 0.04, "C10": -0.1, "C13": 0.04, "C16": 0.03, "C19": 0.05, "C22": 0.03}, "work_function_eV": {"clean": 5.75, "with_it": 4.58}, "d_band_centre_of_the_bonded_atoms_when_clean_eV": -2.13, "largest_move_of_a_slab_atom_Å": 0.2, "wavenumbers_cm-1": "761i 48 58 70 88 96 153 185 222 284 307 326 335 403 426 462 518 566 673 748 775 777 811 820 880 935 940 982 989 1027 1067 1080 1089 1111 1129 1171 1211 1214 1251 1260 1261 1269 1301 1308 1327 1343 1348 1350 1356 1362 1374 1382 1393 1404 1420 1431 2108 2615 2657 2751 2837 2857 2863 2895 2899 2902 2905 2941 2945 2950 2955 2966", "structure_Å": "C1 0.00 0.00 4.14; H2 -0.04 0.43 5.16; H3 -0.25 -1.07 4.26; C4 -1.13 0.61 3.30; H5 -2.09 0.22 3.69; H6 -1.06 0.18 2.27; C7 -1.26 2.12 3.21; H8 -2.23 2.32 2.72; H9 -1.33 2.54 4.23; C10 -0.23 2.98 2.47; H11 -0.76 3.91 2.22; H12 0.39 1.81 1.57; C13 1.04 3.43 3.20; H14 1.34 4.39 2.74; H15 0.73 3.67 4.24; C16 2.29 2.56 3.26; H17 3.12 3.20 3.61; H18 2.59 2.30 2.20; C19 2.30 1.27 4.08; H20 2.05 1.51 5.13; H21 3.35 0.93 4.10; C22 1.44 0.09 3.61; H23 1.44 0.04 2.49; H24 1.96 -0.83 3.91; Ir(s) 0.02 2.57 0.20"}}, "notes": ["In RPBE the reactant lies above the free molecule at this structure, so that method's rates here mean little.", "No barrier was sought between the gas and its adsorbed state."], "run_times": ["a search for a fragment's poses with the learned potential PET-MAD (120 atoms): 595 s on 16 vCPUs (AMD EPYC).", "a search for a step's saddles with the learned potential PET-MAD (120 atoms): 651 s on 16 vCPUs (AMD EPYC).", "rev-vdW-DF2 search for a saddle and its ends in our DFT code, with the learned potential PET-MAD choosing the steps (120 atoms): 955 s on 16 vCPUs (AMD EPYC).", "rev-vdW-DF2 relaxation of a slab in our DFT code (96 atoms): 58 s on 16 vCPUs (AMD EPYC).", "rev-vdW-DF2 single point on a slab in our DFT code, with a search for lower electronic states, 3 runs (96 to 120 atoms): 37 to 456 s each on 16 vCPUs (AMD EPYC).", "r²SCAN+rVV10 single point on a slab in our DFT code, with a search for lower electronic states, 2 runs (96 to 120 atoms): 242 to 276 s each on 16 vCPUs (AMD EPYC).", "optB88-vdW single point on a slab in our DFT code, with a search for lower electronic states, 2 runs (96 to 120 atoms): 70 to 74 s each on 16 vCPUs (AMD EPYC).", "RPBE single point on a slab in our DFT code, with a search for lower electronic states, 2 runs (96 to 120 atoms): 52 to 59 s each on 16 vCPUs (AMD EPYC).", "rev-vdW-DF2 force constants of an adsorbate by finite differences in our DFT code, 4 runs (120 atoms): 779 to 854 s each on 16 vCPUs (AMD EPYC)."]}